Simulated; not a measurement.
{"formula": "YScO2Se", "space_group": "P2_1/m", "property": "point defect", "of": {"defect": "Yb on Y's site"}, "method": {"name": "r²SCAN supercell at one k-point, searched from several starting structures in PBEsol, corrected for its size, and set against HSE06's band edges", "program": "VASP 6.6.1, with our DFT code for the band edges and the permittivity, and pydefect 0.10.1 for the correction", "known_error": "Levels of a 4f shell weren't checked against measurement, but in r²SCAN Eu's lay 1.1 and 2.9 eV nearer the valence band, in two crystals, than an empirical model of spectra puts them; formation energies were 0.5 eV off for Schottky and Frenkel pairs, nearly all in halides, and a like calculation of neutral oxygen vacancies was 0.8 eV off."}, "notes": ["Charges from +1 to −1 were calculated, in a supercell of 60 atoms whose images lie 10.1 Å apart. There, at one mean-value k-point, away from Γ, VASP relaxed nine defect structures with PBEsol, and then, with r²SCAN, the best at each charge that the defect held. A relaxation stops, often at its first step in the second functional, once it is predicted to gain under 4 meV more in the first or 8 meV in the second, and that gain is counted. One that runs out of steps may have up to 50 meV left. The size correction (after Kumagai and Oba) uses a static permittivity of 11 to 21 by axis.", "Only the nearest neighbours are listed, so longer bonds may be left out.", "The remaining notes are on the crystal's structure and ground state.", "The gap in r²SCAN is typically 20 to 30% too narrow, by our tests."], "caution": "Some of these results are doubtful; see the notes after them.", "structure": {"cell": {"a": 6.378, "b": 3.935, "c": 7.322, "beta": 110.66}, "sites": [["Y", "2e", 0.1879, 0.25, 0.4343], ["Sc", "2e", 0.1562, 0.25, 0.9269], ["O", "2e", 0.9691, 0.25, 0.1038], ["O", "2e", 0.9861, 0.25, 0.6333], ["Se", "2e", 0.5328, 0.25, 0.2551]], "relaxed_in": "r²SCAN", "starting_structure": "a calculated one from the Alexandria database"}, "values": {"stable_charges": null, "transition_levels": null, "formation_energy_with_fermi_level_at_valence_band_top_eV": null, "formation_energy_with_fermi_level_in_mid_gap_eV": null}, "ground_state": {"method": "r²SCAN", "program": "our DFT code", "energy_above_hull_meV_per_atom": 5, "magnetic_order": "none"}, "notes_on_the_results": {"notes": ["The band edges are HSE06's, by our DFT code, 3.2 eV apart. Aligned by the mean electrostatic potential, HSE06's valence-band top lies 0.29 eV below r²SCAN's, and its conduction-band bottom 0.25 eV above r²SCAN's, whose gap is 2.70 eV with the supercell's settings. Unless it is said below, a deep level stays put while those edges move, so its depth changes by that edge's shift.", "The defect's levels aren't settled, since at a charge of +1 and 0 a run didn't finish or didn't settle.", "The study goes on without counting those runs of the defect, so none of the numbers below is settled. That leaves no calculated state at a charge of 0, though one there may be stable. It may lie far lower, so any formation energy below may be far too high, and any charge beyond those that were calculated is a guess. As the Fermi level rises through the gap, the defect's charge goes from +1 to −1. (+1/−1) isn't settled: at a charge of 0, a state that holds its hole may be missing. The charge of +1 may not be stable at all, since the state at a charge of 0 may lie lower. At a charge of +1 the hole has a wide orbital made of the band's own states, so that hole's energy is counted from the valence-band top, and moves with it from r²SCAN to HSE06.", "At a charge of −1, it has 4 O at 2.28 to 2.41 Å and 3 Se at 2.95 to 3.07 Å, where Y had 4 O at 2.23 to 2.33 Å and 3 Se at 2.93 to 3.06 Å. At a charge of +1, it has 4 O at 2.23 to 2.36 Å and 3 Se at 2.92 to 3.07 Å, where Y had 4 O at 2.23 to 2.33 Å and 3 Se at 2.93 to 3.06 Å.", "Formation energy, not settled: 0.64 eV with the Fermi level in mid-gap (1.42 eV at the valence-band top and −0.99 eV at the conduction-band bottom), under the conditions of growth that favour the defect most, with chemical potentials, counted from the elements at 0 K, of −4.82 eV for Yb and −5.50 eV for Y, in equilibrium with elemental Se, solid Y₂Se₃ from the Materials Project and solid Yb₃Se₄ (structure by analogy). Where the energy is below zero, the defect would form until it had moved the Fermi level. These energies put the crystal 5 meV per atom above its competing phases of other formulas, which is within the functional's error, so it is taken as level with them, which narrows the chemical potentials' range or fixes them.", "At a charge of +1, 0 and −1 at least one starting structure didn't settle, or rearranged the whole cell, and is left out. Where Yb has a partly filled d or f shell, its levels are less sure, since r²SCAN misplaces such a shell. Spin–orbit coupling is left out, though it is strong in the f shell of Yb. Not every starting structure settled in the search for a distortion that traps a hole at a charge of −1, so a lower state at a charge of 0 may have been missed.", "These further numbers aren't settled. By r²SCAN's own states, at +1 and −1, (+1/−1) lies 0.42 eV above the valence-band top. A carrier in a wide orbital is counted from its band edge there, and moves with it from r²SCAN to HSE06. The energy of so spread a hole depends on the cell. At its one k-point, the perfect crystal's highest filled level lies 0.18 eV below the valence-band top. With a calculated band mass of 0.69 free-electron masses, a hydrogen-like model would bind the hole at a charge of 0 by roughly 0.034 eV."]}, "run_times": {"this_property": ["Our DFT code, r²SCAN single point (10 atoms, 54 k-points): 9 s on 4 vCPUs (AMD EPYC).", "Our DFT code, HSE06 single point with band energies (10 atoms, 54 k-points, bands at 3 k-points): 46 s on 16 vCPUs (AMD EPYC).", "Our DFT code, r²SCAN single point with band energies (10 atoms, 120 k-points, bands at 4 k-points): 12 s on 4 vCPUs (AMD EPYC).", "Our DFT code, r²SCAN DFPT Γ-point phonons, permittivity and Born charges with their ground state (10 atoms, 54 k-points, further k-points of its own for the field's response): 26 s on 16 vCPUs (AMD EPYC).", "pydefect, finite-size charge corrections, 12 runs: 2 to 4 s each on 4 vCPUs (AMD EPYC), summing to 35 s.", "Its runs, timed or not, include those on the perfect crystal, and any on an element, but not those behind its hull of competing phases."]}}